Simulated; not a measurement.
{"formula": "Cu4O(SeO3)3", "space_group": "P-1", "property": "Bader charges", "method": {"name": "r²SCAN+U (U = 3 eV on Cu), with Bader's analysis of the density", "program": "our DFT code", "known_error": "In our tests on over 100 crystals, our DFT code's and VASP's mean charges of an element differed by 0.01 e in the median, and by about 0.3 e at most, in perchlorates, where our DFT code's match a calculation with all the electrons."}, "notes": ["Sites are numbered by element in the order of the structure's list, and are given only where an element's atoms differ by 0.05 e or more.", "A Bader charge is not an oxidation state: in a salt it's usually smaller, and in an alloy it also counts how the atoms share the space.", "Our own script averages the atoms' charges, and gives any maximum of the density on a bond between two like atoms of a non-metal or metalloid to those atoms.", "The remaining notes are on the crystal's structure and ground state.", "In our tests on ten oxides and oxychlorides of divalent Cu, the gap in r²SCAN with a U missed measured ones by 0.4 eV on average, and was from 1.0 too narrow to 0.4 too wide.", "r²SCAN+U can choose the wrong magnetic order, or give one to a crystal that really has none."], "values": {"mean_charges_e": {"Cu": 1.25, "Se": 2.07, "O": -1.12}, "charges_of_unlike_sites_e": {"Se1": 2.04, "Se2": 2.09, "Se3": 2.09}, "mean_basin_volumes_Å3": {"Cu": 10.3, "Se": 17.5, "O": 13.9}}, "structure": {"cell": {"a": 7.996, "b": 8.23, "c": 8.379, "alpha": 77.36, "beta": 65.38, "gamma": 81.04}, "sites": [["Cu", "2i", 0.0129, 0.3744, 0.1742], ["Cu", "2i", 0.1026, 0.1615, 0.4809], ["Cu", "2i", 0.1795, 0.5491, 0.3918], ["Cu", "2i", 0.4121, 0.4418, 0.7389], ["Se", "2i", 0.1029, 0.2105, 0.8327], ["Se", "2i", 0.337, 0.8133, 0.5263], ["Se", "2i", 0.4489, 0.2819, 0.1178], ["O", "2i", 0.0186, 0.6406, 0.0414], ["O", "2i", 0.0307, 0.3854, 0.3943], ["O", "2i", 0.0373, 0.7919, 0.2713], ["O", "2i", 0.1278, 0.9206, 0.5713], ["O", "2i", 0.265, 0.6571, 0.7096], ["O", "2i", 0.2769, 0.323, 0.664], ["O", "2i", 0.2862, 0.3272, 0.0296], ["O", "2i", 0.3542, 0.1365, 0.2968], ["O", "2i", 0.3563, 0.7089, 0.3617], ["O", "2i", 0.411, 0.4619, 0.211]], "relaxed_in": "r²SCAN+U (U = 3 eV on Cu)", "starting_structure": "a calculated one from the Materials Project"}, "ground_state": {"method": "r²SCAN+U", "program": "our DFT code", "energy_above_hull_meV_per_atom": 0, "magnetic_order": "antiferromagnetic"}, "notes_on_the_results": {"notes": ["The basins leave out 4% of the cell, where the density is under 0.001 electrons per bohr³."]}, "run_times": {"this_property": ["Our DFT code, r²SCAN+U single point with Bader charges (68 atoms, 48 k-points, spin-polarised): 3.4 min on 32 vCPUs (AMD EPYC)."]}}